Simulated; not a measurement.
{"subject": "A step of wet etching: the Ge–Ge bond of GeH₂(OH)–GeH₃, attacked in water by water, helped by H₃PO₄, with 3 further water molecules", "context": "The cluster is a free molecule that stands for one site of germanium, with no lattice to hold it. The etchant is met in hot phosphoric acid. Clusters and etchants are crossed systematically, so this needn't be a workable etch, and one step's rate isn't a film's etch rate.", "cluster_smiles": "[OH][GeH2:1][GeH3:2]", "etchant_smiles": "[OH2:3].OP(O)(O)=O", "numbered_atoms": "1 is the centre, 2 leaves it, and 3 or an atom like it attacks. Protons on N, O, S and halogens are free to move, so the names are of the starting forms.", "total_charge": 0, "method": {"search": "A learned potential (OrbMol-v2), with a correction for the solvent that we fitted to DFT, searched at random for the complexes, intermediates and saddles, with protons passing directly or by way of the other molecules. It kept only paths on which the named etchant breaks the named bond, though a water may bind the centre too, and which leave the cluster's other bonds whole. So an attack by another of the molecules, on another bond or on a capping group may be faster. Most of that search ran on a quicker network that we taught to copy the potential, which then refined the lowest. All structures are closed shells, so no path by way of radicals, or of the solid's own electrons and holes, was searched.", "structures_and_vibrations": "B3LYP-D4 in PySCF, in a C-PCM continuum of water with SMD's radii (but at least 2 Å for metals), then converged the lowest candidates, followed each saddle downhill to both its ends by relaxations in short steps, and gave the vibrations, by differences of its forces. Its basis is def2-SVP on H to F, and def2-TZVP on heavier atoms without the main groups' f functions, with diffuse functions on N, chalcogens and halogens. Every structure, vibration and energy here is from DFT or beyond. ", "energies": "Final energies are single points by PySCF, in the def2-TZVPD basis with density fitting, in SMD's continuum of water at 25 °C, with SMD18's radii for Br and I and at least 2 Å for each metal. Elements past Kr have def2's scalar-relativistic core potentials, and there is no other relativity, no spin–orbit coupling and no counterpoise correction. The second continuum is C-PCM, with 1.2 times the van der Waals radii (1.32 Å for H, and at least 2.4 Å for metals) and no surface tensions. The values in a vacuum are on the same structures. There most ions with two or more negative charges don't bind their last electrons, which only the basis holds in. CCSD(T) is a composite estimate of its basis limit in a vacuum, with ωB97M-V's solvation energy added: Hartree–Fock in quadruple zeta, MP2's correlation extrapolated from triple and quadruple zeta (both by PySCF), and Psi4's DLPNO-CCSD(T) less its local MP2 in triple zeta, with its normal cut-offs, but for a tight one on pairs and looser ones on triples. The bases are jun-cc-pV(n+d)Z for H, B to F and Al to Cl, cc-pwCVnZ for the d block, and aug-cc-pwCVnZ less its highest diffuse shell for the heavier p block, with core potentials from Cu on. The d block's outer cores and the heavier p block's d shells are correlated, and other cores are frozen. On 14 small reactions of ours, the local approximation was 0.014 eV (0.6% of their mean size) from canonical CCSD(T) on average, and at most 0.04 eV (3%), and bound every complex a little too weakly.", "charges_and_bond_orders": "Charges, Wiberg's bond orders (both in intrinsic atomic orbitals) and frontier levels are ωB97M-V's in SMD. Atoms are numbered by their lines in that point's own structure, and angles are in degrees.", "free_energies": "A free energy adds to each method's energy the zero-point and thermal terms of a rigid rotor and harmonic oscillator, with Grimme's free-rotor entropy for soft modes, at 1 mol/L. Each state is the lowest arrangement that was found for it, with no symmetry number or entropy of conformers, so values are for one bond. Changes of conformer and of hydrogen bonds, the moves of protons away from an intermediate's centre or within the reactants' and products' complexes, and a metal's uptake of water are all taken to be fast.", "barriers_and_rates": "The barrier is the largest rise in free energy along the path, from the separate reactants, their complex, or any intermediate that is reached before that rise's top. B3LYP-D4, with estimated thermal terms, judges which minima off the path are so reached. But where such a minimum seemed deep enough to raise the barrier, and its way in lay within about 30 kJ/mol of that top, ωB97M-V at 25 °C settles it for all methods. Every method's barrier is along the path that is lowest by ωB97M-V, which needn't be its own lowest. Rates are Eyring's, with no tunnelling or recrossing. The continuum is that of pure water at 25 °C at every temperature, which is a rough stand-in for a hot or concentrated bath, and its own entropy is counted in the energy. Bringing molecules together costs a gas's entropy here, so a barrier from the separate reactants probably grows too fast with temperature, by roughly 15 kJ/mol in 100 K, and these rates give no reliable activation energy."}, "known_errors": "These calculations missed their check against measurements, in every method. On 31 measured rates of molecules in water, ωB97M-V's barriers are 13 kJ/mol (17%) off on average, which is over a hundredfold in rate. It orders 49 of 53 clearly different pairs of molecules' rates rightly, but its differences are about as far off as the measured ones are large. Against 19 etch rates of Si, Ge and their compounds, each taken as one site's barrier, it's 27 kJ/mol (30%) off, and orders only 16 of 21 clear pairs rightly, so it doesn't predict selectivities. Its 22 activation energies are 30 kJ/mol (51%) too low on average. No molecule tested an oxidation, fluoride's attack on Si, or any bond of Si or Ge but Si–O, and nothing tested HfO₂, ZrO₂, a low-k film or any III–V compound but AlN. For bonds of Ge, ωB97M-V rightly makes SiGe slower than Si in TMAH, but with a barrier 40 kJ/mol (46%) too high. That of Ge in H₂O₂ is 57 (83%) too high, which wrongly makes it slower than Si there, though it really etches far faster. Water's own path also runs in such a bath, so a barrier above water's doesn't mean that this etchant slows the step. In our own tests, three new searches in place of the one, with an earlier and less thorough way of following them up, moved 102 barriers by 4 kJ/mol (6%) on average, 13 of them by over 10, and by at most 26. Converging and vibrating the structures again in a triple-zeta basis on every atom moved 21 smaller cases' barriers by 1.2 kJ/mol (1.4%) on average, and by at most 4. The forces leave out the grid's response. Adding it, on a finer grid, moved 34 structures' free energies by 0.3 kJ/mol on average (0.4% of a typical barrier), and by at most 3.", "separate_reactants": {"about": "The zero of every level is the cluster alone at 1 mol/L, and the etchant together with its waters at 1 mol/L, each in the continuum.", "cluster": {"centre": "Ge2", "centre's_charge": 0.71, "centre's_neighbours": [{"atoms": "Ge2–Ge3", "group": "GeH₃, which leaves", "length_ang": 2.438, "bond_order": 0.96, "charge": 0.25}, {"atoms": "Ge2–O1", "group": "OH", "length_ang": 1.837, "bond_order": 0.73, "charge": -0.9, "hydrogen_bonds_accepted": 0, "angle_from_the_leaving_atom": 110}, {"atoms": "Ge2–H5", "group": "H", "length_ang": 1.545, "bond_order": 0.93, "charge": -0.11, "angle_from_the_leaving_atom": 113}, {"atoms": "Ge2–H6", "group": "H", "length_ang": 1.539, "bond_order": 0.95, "charge": -0.1, "angle_from_the_leaving_atom": 114}], "highest_filled_eV": -9.608, "lowest_empty_eV": 1.107}, "etchant_with_its_waters": {"molecules": "H₃PO₄ + 4 H₂O", "highest_filled_eV": -11.133}}, "mechanism": "direct: no adduct of the new group was found to lie on the path", "lowest_path_found": [{"point": "the reactants' complex", "molecules": "H₃PO₄ + Ge₂H₆O + 4 H₂O", "free_energy_at_25_C_kJ_per_mol": {"ωB97M-V": 15.0, "PBE0-D3(BJ)": 8.7, "r²SCAN-D4": 8.7, "LC-ωPBE-D3(BJ)": 12.8, "ωB97M-V in C-PCM": 19.8}, "energy_without_thermal_terms_by_ωB97M-V_kJ_per_mol": -47.7, "centre": "Ge2", "centre's_charge": 0.68, "centre's_neighbours": [{"atoms": "Ge2–Ge3", "group": "GeH₃, which leaves", "length_ang": 2.433, "bond_order": 0.98, "charge": 0.27}, {"atoms": "Ge2–O1", "group": "OH", "length_ang": 1.849, "bond_order": 0.7, "charge": -0.82, "hydrogen_bonds_accepted": 1, "angle_from_the_leaving_atom": 105}, {"atoms": "Ge2–H14", "group": "H", "length_ang": 1.541, "bond_order": 0.94, "charge": -0.1, "angle_from_the_leaving_atom": 115}, {"atoms": "Ge2–H15", "group": "H", "length_ang": 1.542, "bond_order": 0.94, "charge": -0.09, "angle_from_the_leaving_atom": 114}]}, {"point": "saddle 1", "what": "Between the two ends of its descents, Ge2–O11 forms, Ge2–Ge3 breaks and H22 moves from O11 to O7.", "unstable_mode_per_cm": "64i", "that_mode_mostly_changes": ["Ge2–Ge3"], "free_energy_at_25_C_kJ_per_mol": {"ωB97M-V": 154.5, "PBE0-D3(BJ)": 149.1, "r²SCAN-D4": 145.4, "LC-ωPBE-D3(BJ)": 166.9, "ωB97M-V in C-PCM": 164.5}, "energy_without_thermal_terms_by_ωB97M-V_kJ_per_mol": 102.8, "centre": "Ge2", "centre's_charge": 1.11, "centre's_neighbours": [{"atoms": "Ge2–Ge3", "group": "GeH₃, which leaves", "length_ang": 3.339, "bond_order": 0.18, "charge": -0.37}, {"atoms": "Ge2–O1", "group": "OH", "length_ang": 1.853, "bond_order": 0.64, "charge": -0.79, "hydrogen_bonds_accepted": 2, "angle_from_the_leaving_atom": 76}, {"atoms": "Ge2–O11", "group": "OH", "length_ang": 1.839, "bond_order": 0.69, "charge": -0.82, "hydrogen_bonds_accepted": 1, "angle_from_the_leaving_atom": 172}, {"atoms": "Ge2–H14", "group": "H", "length_ang": 1.524, "bond_order": 0.92, "charge": -0.08, "angle_from_the_leaving_atom": 78}, {"atoms": "Ge2–H15", "group": "H", "length_ang": 1.522, "bond_order": 0.93, "charge": -0.08, "angle_from_the_leaving_atom": 79}], "other_changing_bonds": [{"atoms": "O7–H22", "length_ang": 1.035, "bond_order": 0.64}, {"atoms": "O11–H22", "length_ang": 1.516, "bond_order": 0.19}], "other_imaginary_modes_counted_as_real_per_cm": ["49i"]}, {"point": "intermediate 1", "what": "an intermediate with the bond broken and a new group on the centre", "molecules": "H₃PO₄ + GeH₄O₂ + GeH₃⁻ + H₃O⁺ + 2 H₂O", "free_energy_at_25_C_kJ_per_mol": {"ωB97M-V": 137.3, "PBE0-D3(BJ)": 128.2, "r²SCAN-D4": 121.3, "LC-ωPBE-D3(BJ)": 146.1, "ωB97M-V in C-PCM": 150.2}, "energy_without_thermal_terms_by_ωB97M-V_kJ_per_mol": 85.2, "centre": "Ge2", "centre's_charge": 1.18, "centre's_neighbours": [{"atoms": "Ge2–Ge3", "group": "GeH₃, which leaves", "length_ang": 4.169, "bond_order": 0, "charge": -0.28}, {"atoms": "Ge2–O1", "group": "OH", "length_ang": 1.808, "bond_order": 0.75, "charge": -0.84, "hydrogen_bonds_accepted": 1, "angle_from_the_leaving_atom": 89}, {"atoms": "Ge2–O10", "group": "OH", "length_ang": 1.83, "bond_order": 0.7, "charge": -0.81, "hydrogen_bonds_accepted": 1, "angle_from_the_leaving_atom": 62}, {"atoms": "Ge2–H14", "group": "H", "length_ang": 1.524, "bond_order": 0.93, "charge": -0.08, "angle_from_the_leaving_atom": 164}, {"atoms": "Ge2–H15", "group": "H", "length_ang": 1.528, "bond_order": 0.92, "charge": -0.09, "angle_from_the_leaving_atom": 60}]}, {"point": "saddle 2", "what": "Between the two ends of its descents, H21 moves from O5 to Ge3.", "unstable_mode_per_cm": "154i", "that_mode_mostly_changes": ["Ge3–H21", "O5–H21"], "free_energy_at_25_C_kJ_per_mol": {"ωB97M-V": 139.2, "PBE0-D3(BJ)": 129.6, "r²SCAN-D4": 122.1, "LC-ωPBE-D3(BJ)": 147.1, "ωB97M-V in C-PCM": 152.0}, "energy_without_thermal_terms_by_ωB97M-V_kJ_per_mol": 86.0, "centre": "Ge2", "centre's_charge": 1.18, "centre's_neighbours": [{"atoms": "Ge2–Ge3", "group": "GeH₃, which leaves", "length_ang": 4.16, "bond_order": 0, "charge": -0.26}, {"atoms": "Ge2–O1", "group": "OH", "length_ang": 1.808, "bond_order": 0.75, "charge": -0.84, "hydrogen_bonds_accepted": 1, "angle_from_the_leaving_atom": 89}, {"atoms": "Ge2–O10", "group": "OH", "length_ang": 1.83, "bond_order": 0.7, "charge": -0.81, "hydrogen_bonds_accepted": 1, "angle_from_the_leaving_atom": 61}, {"atoms": "Ge2–H14", "group": "H", "length_ang": 1.524, "bond_order": 0.94, "charge": -0.08, "angle_from_the_leaving_atom": 164}, {"atoms": "Ge2–H15", "group": "H", "length_ang": 1.528, "bond_order": 0.92, "charge": -0.09, "angle_from_the_leaving_atom": 60}], "other_changing_bonds": [{"atoms": "Ge3–H21", "length_ang": 2.004, "bond_order": 0.36}, {"atoms": "O5–H21", "length_ang": 1.109, "bond_order": 0.53}]}, {"point": "the products' complex", "molecules": "H₃PO₄ + GeH₄O₂ + GeH₄ + 3 H₂O", "free_energy_at_25_C_kJ_per_mol": {"ωB97M-V": 13.4, "PBE0-D3(BJ)": 19.6, "r²SCAN-D4": 13.7, "LC-ωPBE-D3(BJ)": 11.6, "ωB97M-V in C-PCM": 17.4}, "energy_without_thermal_terms_by_ωB97M-V_kJ_per_mol": -35.0, "centre": "Ge2", "centre's_charge": 1.17, "centre's_neighbours": [{"atoms": "Ge2–Ge3", "group": "GeH₄, which leaves", "length_ang": 4.35, "bond_order": 0, "charge": 0.38}, {"atoms": "Ge2–O1", "group": "OH", "length_ang": 1.812, "bond_order": 0.74, "charge": -0.84, "hydrogen_bonds_accepted": 1}, {"atoms": "Ge2–O11", "group": "OH", "length_ang": 1.816, "bond_order": 0.73, "charge": -0.83, "hydrogen_bonds_accepted": 1}, {"atoms": "Ge2–H14", "group": "H", "length_ang": 1.522, "bond_order": 0.93, "charge": -0.09}, {"atoms": "Ge2–H15", "group": "H", "length_ang": 1.529, "bond_order": 0.93, "charge": -0.09}]}], "barrier": {"at_25_C_kJ_per_mol": {"ωB97M-V": 154.5, "PBE0-D3(BJ)": 149.1, "r²SCAN-D4": 145.4, "LC-ωPBE-D3(BJ)": 166.9, "ωB97M-V in C-PCM": 164.5}, "range_over_the_methods_kJ_per_mol": 21.5, "that_range_as_percent_of_ωB97M-V's_barrier": 14, "by_ωB97M-V_it_runs": "from the separate reactants to saddle 1", "its_parts_by_ωB97M-V_kJ_per_mol": {"energy_in_a_vacuum": 139.9, "the_continuum": -37.2, "zero_point_energy": 0.2, "thermal_enthalpy": -0.7, "minus_T_times_entropy": 52.2}, "the_same_rise_by_the_structures'_B3LYP-D4_kJ_per_mol": 153.3}, "rates": [{"celsius": 25, "barrier_by_ωB97M-V_kJ_per_mol": 154.5, "log10_of_the_rate_per_second_with_1_mol_per_L_of_etchant": {"ωB97M-V": -14.3, "PBE0-D3(BJ)": -13.3, "r²SCAN-D4": -12.7, "LC-ωPBE-D3(BJ)": -16.5, "ωB97M-V in C-PCM": -16.0}, "log10_of_the_dilute_rate_constant_from_the_separate_reactants_by_ωB97M-V_L_per_mol_s": -14.3}, {"celsius": 80, "barrier_by_ωB97M-V_kJ_per_mol": 165.2, "log10_of_the_rate_per_second_with_1_mol_per_L_of_etchant": {"ωB97M-V": -11.6, "PBE0-D3(BJ)": -10.8, "r²SCAN-D4": -10.2, "LC-ωPBE-D3(BJ)": -13.4, "ωB97M-V in C-PCM": -13.0}}, {"celsius": 160, "barrier_by_ωB97M-V_kJ_per_mol": 180.9, "log10_of_the_rate_per_second_with_1_mol_per_L_of_etchant": {"ωB97M-V": -8.9, "PBE0-D3(BJ)": -8.2, "r²SCAN-D4": -7.8, "LC-ωPBE-D3(BJ)": -10.4, "ωB97M-V in C-PCM": -10.1}}], "net_reaction": {"about": "That bond's reaction with the neutral reagent, between separate molecules in the continuum with no explicit water, each at 1 mol/L but for water, which is pure. Against eight measured equilibria, ωB97M-V's net reactions are 28 kJ/mol (109%) too favourable for the four in which HF replaces a borate's OH, and 6 (47%) off on average for the rest.", "smiles": "O + [OH][GeH2][GeH3] >> [GeH4] + [OH][GeH2][OH]", "free_energy_at_25_C_kJ_per_mol": {"ωB97M-V": -19.7, "PBE0-D3(BJ)": -7.9, "r²SCAN-D4": -18.2, "LC-ωPBE-D3(BJ)": -16.3, "CCSD(T)": -14.8, "ωB97M-V in C-PCM": -21.2}, "energy_without_thermal_terms_by_ωB97M-V_kJ_per_mol": -4.1}, "other_saddles_or_held_points": {"about": "These are the structures' own B3LYP-D4 energies, with no thermal terms, above the reactants' complex. None is on the paths above.", "list": [{"between": ["the products' complex", "an intermediate with the bond broken and a new group on the centre"], "is_a_saddle": true, "energy_kJ_per_mol": 149.6, "changing_bonds_ang": ["O–H 1.23", "Ge–H 2.25", "O–H 1.18", "O–H 1.02"]}, {"between": ["the products' complex", "a side reaction's product"], "is_a_saddle": true, "energy_kJ_per_mol": 166.3, "changing_bonds_ang": ["O–H 1.56", "Ge–Ge 3.26", "Ge–H 2.43", "O–H 1.05", "O–H 1.02", "O–H 1.45"]}, {"between": ["the reactants' complex", "an intermediate with the bond broken and a new group on the centre"], "is_a_saddle": false, "energy_kJ_per_mol": 174.2, "changing_bonds_ang": ["Ge–Ge 4.00"]}]}, "starts_in_the_search": 8919, "series": ["Ge–GeH₃, with H or OH on the centre, in which what changes is the number of OH groups on the centre", "MH₂(OH)–M′H₃, in which what changes is the elements M and M′", "GeH₂(OH)–GeH₃ with each etchant"], "structures_ang": {"the separate cluster": ["O 1.021 1.671 0.957", "Ge -0.526 0.808 0.470", "Ge 0.019 -1.160 -0.861", "H 1.632 1.067 1.407", "H -1.287 0.465 1.771", "H -1.271 1.908 -0.305", "H 0.928 -2.103 -0.048", "H -1.270 -1.915 -1.242", "H 0.755 -0.741 -2.148"], "the reactants' complex": ["O 1.966 -0.690 0.060", "Ge 1.626 -1.387 1.739", "Ge 0.010 -3.164 1.360", "O 2.040 2.056 -0.044", "O -2.356 0.310 -1.745", "P -0.863 0.682 -1.485", "O -0.502 1.451 -2.804", "O -0.066 -0.669 -1.463", "O -0.621 1.488 -0.244", "O -1.843 0.520 2.012", "O 1.916 2.399 -2.761", "O -3.533 -0.724 0.290", "H 2.196 0.268 0.106", "H 1.117 -0.208 2.593", "H 2.991 -1.874 2.267", "H 0.479 -4.031 0.176", "H -1.376 -2.579 1.044", "H -0.085 -4.043 2.622", "H 1.056 1.995 0.028", "H 2.331 2.683 0.635", "H -2.841 -0.136 -0.956", "H 0.440 1.843 -2.824", "H 0.767 -0.688 -0.848", "H -1.228 -0.080 2.461", "H -1.323 0.896 1.261", "H 2.102 2.395 -1.790", "H 1.963 3.329 -3.031", "H -2.966 -0.356 1.019", "H -3.394 -1.684 0.320"], "saddle 1": ["O 0.443 1.048 0.780", "Ge -1.264 1.468 0.195", "Ge 0.204 4.428 0.674", "O -2.072 -1.438 2.516", "O 1.735 -0.506 -0.944", "P 1.107 -1.952 -0.856", "O -0.370 -1.858 -1.365", "O 1.876 -2.810 -1.898", "O 1.235 -2.543 0.515", "O 0.497 -0.987 2.386", "O -1.849 -0.260 -0.037", "O 1.712 -2.179 -4.387", "H 0.860 1.918 0.977", "H -2.120 2.058 1.309", "H -1.269 2.023 -1.221", "H 1.228 5.240 -0.245", "H 0.451 5.306 1.986", "H -1.090 5.238 0.201", "H -0.484 -1.188 2.537", "H -2.334 -2.369 2.596", "H 1.313 0.156 -0.314", "H -0.982 -1.213 -0.837", "H 1.794 -2.539 -2.881", "H 0.514 -0.107 1.873", "H 0.822 -1.679 1.687", "H -2.037 -0.697 0.823", "H -2.579 -0.964 3.196", "H 1.830 -1.224 -4.521", "H 0.829 -2.372 -4.743"], "intermediate 1": ["O -0.957 -2.201 0.829", "Ge 0.723 -2.712 1.262", "Ge 2.179 -0.236 -1.761", "O -2.167 -0.381 2.354", "O -0.878 -0.136 -1.104", "P -1.328 1.268 -0.569", "O -1.771 2.159 -1.777", "O -2.691 1.039 0.173", "O -0.273 1.916 0.277", "O 1.631 -1.196 1.738", "O 0.205 2.608 -3.405", "O 0.179 0.769 2.496", "H -0.967 -1.591 0.058", "H 0.570 -3.528 2.539", "H 1.432 -3.310 0.048", "H 3.094 -0.247 -0.451", "H 3.040 -1.270 -2.596", "H 2.797 1.092 -2.387", "H -2.802 -0.651 3.036", "H -1.818 -1.205 1.914", "H 0.173 -0.212 -1.377", "H -1.024 2.350 -2.442", "H -2.604 0.526 1.035", "H 2.147 -0.838 0.986", "H -0.731 0.359 2.647", "H 0.033 2.275 -4.300", "H 0.960 2.079 -3.085", "H 0.055 1.297 1.615", "H 0.793 -0.021 2.246"], "saddle 2": ["O -0.958 -2.198 0.819", "Ge 0.719 -2.713 1.256", "Ge 2.177 -0.228 -1.745", "O -2.167 -0.386 2.356", "O -0.865 -0.130 -1.102", "P -1.322 1.268 -0.566", "O -1.764 2.164 -1.771", "O -2.688 1.040 0.175", "O -0.273 1.920 0.287", "O 1.629 -1.200 1.739", "O 0.201 2.600 -3.420", "O 0.176 0.766 2.500", "H -0.963 -1.580 0.054", "H 0.561 -3.533 2.530", "H 1.432 -3.309 0.043", "H 3.099 -0.234 -0.443", "H 3.016 -1.274 -2.585", "H 2.780 1.095 -2.390", "H -2.800 -0.660 3.037", "H -1.818 -1.207 1.911", "H 0.208 -0.206 -1.371", "H -1.021 2.349 -2.442", "H -2.602 0.526 1.035", "H 2.143 -0.839 0.987", "H -0.733 0.356 2.649", "H 0.023 2.253 -4.309", "H 0.963 2.084 -3.100", "H 0.054 1.297 1.618", "H 0.791 -0.023 2.250"], "the products' complex": ["O -0.624 1.754 0.238", "Ge -1.727 0.877 -0.901", "Ge 1.696 1.605 -3.486", "O -1.349 1.276 2.780", "O 2.002 -0.945 1.612", "P 2.353 -0.328 0.202", "O 1.877 1.169 0.194", "O 1.526 -1.109 -0.882", "O 3.808 -0.430 -0.043", "O -0.441 -1.302 2.494", "O -1.016 -0.783 -1.098", "O -2.080 -2.553 0.705", "H -3.035 -2.477 0.867", "H -1.584 1.566 -2.251", "H -3.107 0.741 -0.258", "H 3.063 1.126 -2.970", "H 1.123 2.664 -2.532", "H 0.730 0.414 -3.575", "H -0.791 1.740 3.422", "H -1.033 0.340 2.790", "H -0.902 1.639 1.189", "H 0.873 1.367 0.206", "H 0.518 -0.949 -0.943", "H -1.048 -1.797 1.888", "H -0.386 -1.834 3.303", "H 1.035 -1.060 1.877", "H -1.429 -1.437 -0.483", "H 1.869 2.224 -4.886", "H -1.921 -3.496 0.539"]}, "run_times": ["search by a learned potential (OrbMol-v2) plus a model of solvation (29 atoms): 575 s on 32 vCPUs (AMD EPYC).", "convergence of saddles, with the descents to their ends, by B3LYP-D4 in C-PCM water, in PySCF, 6 runs (29 atoms): 719 to 2,011 s each on 16 vCPUs (AMD EPYC, Intel Xeon).", "relaxation of the lowest candidates by B3LYP-D4 in C-PCM water, in PySCF, 3 runs (29 atoms): 599 to 778 s each on 16 vCPUs (AMD EPYC).", "vibrations by B3LYP-D4 in C-PCM water, in PySCF, 5 runs (29 atoms): 708 to 898 s each on 32 vCPUs (AMD EPYC).", "def2-TZVPD single points in PySCF, in four functionals in SMD water, and in ωB97M-V also in C-PCM and a vacuum, 9 runs (29 atoms): 683 to 1,031 s each on 8 vCPUs (AMD EPYC, Intel Xeon).", "search by a learned potential (OrbMol-v2) plus a model of solvation, 4 runs (3 to 9 atoms): 10 to 135 s each on 4 vCPUs (AMD EPYC).", "relaxation of the lowest candidates by B3LYP-D4 in C-PCM water, in PySCF, 4 runs (3 to 9 atoms): 17 to 42 s each on 4 vCPUs (AMD EPYC).", "vibrations by B3LYP-D4 in C-PCM water, in PySCF, 4 runs (3 to 9 atoms): 7 to 104 s each on 4 vCPUs (AMD EPYC).", "search by a learned potential (OrbMol-v2) plus a model of solvation (20 atoms): 636 s on 16 vCPUs (Intel Xeon).", "relaxation of the lowest candidates by B3LYP-D4 in C-PCM water, in PySCF (20 atoms): 182 s on 8 vCPUs (AMD EPYC).", "vibrations by B3LYP-D4 in C-PCM water, in PySCF (20 atoms): 343 s on 16 vCPUs (AMD EPYC).", "def2-TZVPD single points in PySCF, in four functionals in SMD water, and in ωB97M-V also in C-PCM and a vacuum, 5 runs (3 to 20 atoms): 18 to 464 s each on 4 vCPUs (AMD EPYC, Intel Xeon)."]}